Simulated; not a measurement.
{"what": "Decomposition of SiBrCl3 in the gas", "formula": "SiBrCl3", "about": "The first step by which one uncharged molecule falls into two, in the gas, which competes with atomic layer deposition. Routes of several steps, chains of radicals, reactions between molecules and those on surfaces weren't searched, and any of them can be far faster. The molecule is a precursor, a co-reactant or a possible by-product of a cycle that deposits a conductor, and may never have been made. Formulas show which atoms are joined, and no multiple bonds.", "method": {"program": "The DFT code, in Gaussian basis sets, with all electrons and scalar relativity (X2C), but for the values that are marked as in plane waves.", "search": "The learned potential OrbMol-v2 searched each species' shapes, conformers and spins. It also ranked the breaking of every bond outside a ring, and the usual eliminations, in which an atom or group moves through a ring of up to six to another that then leaves. It sought the saddles of up to six with low products. DFT followed the loss of each ligand from a metal, and what the potential found likeliest of the rest. Retro-ene steps, those that break two bonds of a ring, and most within one alkyl group weren't searched.", "structures": "The lowest few forms of each low spin, and the saddles, were relaxed in PBE0-D3(BJ), which also gave the harmonic vibrations. That used x2c-TZVPPall on C and H, and the energies' basis on other atoms.", "energies": "Single points on those structures, each with a search for lower electronic states, in x2c-TZVPPall (quadruple zeta from K on) with added diffuse functions, and with no counterpoise correction. Open shells are unrestricted, and so is a singlet where that lowers it. Each species has the spin that is lowest in ωB97M-V, which is the main method, and a saddle has the molecule's. ωB97M(2) is a double hybrid, which can fail badly for a partly filled d shell.", "CCSD(T)": "On restricted Hartree–Fock orbitals, in x2c-TZVPPall, plus MP2's change on going to x2c-QZVPPall with added diffuse functions. Hf to Hg instead have cc-pwCVTZ-PP and cc-pwCVQZ-PP, with core potentials. The valence is correlated, with any shells just under it. It isn't extrapolated to a complete basis.", "plane_waves": "Four functionals that are used on metals' surfaces are shown for comparison, and enter no rate. They are PAW single points on the same structures and spins, with 10 Å or more between periodic images, and cutoffs centred on 510 or 570 eV. RPBE has no dispersion, and optB88-vdW is close kin to rev-vdW-DF2, so their agreement shows little.", "thermal_terms": "An ideal gas of rigid rotors with unscaled harmonic vibrations, in one conformer. The entropy of modes under about 100 cm⁻¹ is damped by Grimme's formula. All the methods share these terms, and the spin–orbit shift.", "charges_and_bond_orders": "Intrinsic charges come from the DFT code's own form of intrinsic atomic orbitals, and bond orders are Wiberg–Mayer indices in similar orbitals.", "rates": "A channel with a saddle has transition-state theory's rate, with no tunnelling. One without is a rough ceiling, as no path was calculated: the equilibrium constant, times the rate at which its products would rejoin at every collision of hard spheres 5 Å across. That ceiling and kT/h cap every channel. A barrier to rejoining, a change of spin or the need to line up can make the real rate lower by powers of ten. Each is then slowed to 100 Pa of N2 by Lindemann and Hinshelwood's formula, with strong collisions and harmonic states. They're forward rates alone, and an error of 10 kJ/mol changes one 8-fold at 300 °C. The shared entropies' error can be tenfold too, and isn't in the spread."}, "check_against_measurements": "On 36 measured main-group bond enthalpies (nearly all to H, halogens or alkyls, and none of them to Ga or In), ωB97M-V is off by a mean of 10 kJ/mol (3.1%), and passes the marks that were set beforehand. Against 5 measured rates of silanes' and aluminium alkyls' eliminations at high pressure, the rates were off by a mean factor of 18.1 in ωB97M-V, 19.8 in PBE0-D3(BJ) and 86.0 in r²SCAN-D4. As free-energy barriers, in ωB97M-V, 8 differences between them of over 0.2 eV (0.68 on average) were 29% off, and 100% had the right sign. So ωB97M-V missed our pass mark (tenfold, with differences under 50% off and 85% right in sign). No transition metal's rate was checked, nor the slowing at low pressure.", "searched": {"starts_of_the_molecule": 16, "channels_ranked_by_the_learned_potential": 4, "saddles_sought": 0, "saddles_that_it_found": 0}, "channels": [{"reaction": "SiBrCl3 → SiCl3 + Br", "how": "a covalent bond breaks", "products_less_the_molecule": {"enthalpy_at_298_K_kJ_per_mol": {"ωB97M-V": 379.0, "PBE0-D3(BJ)": 371.3, "r²SCAN-D4": 368.6, "ωB97M(2)": 385.8, "CCSD(T)": 381.8}, "agreement": "They agree on its sign, and span 17 kJ/mol, or 5% of ωB97M-V's.", "the_same_in_plane_waves": {"rev-vdW-DF2": 361.6, "r²SCAN+rVV10": 371.4, "optB88-vdW": 357.9, "RPBE": 332.4}, "spin–orbit_shift_within_those_kJ_per_mol (only degenerate radicals' and atoms' first-order lowering)": -15.4, "PBE0-D3(BJ)_entropy_at_298_K_and_1_bar_J_per_mol_K": 140}, "ceiling_on_the_forward_rate_at_300_°C": {"log10_per_s_in_100_Pa_of_N2": {"ωB97M-V": -18.3, "PBE0-D3(BJ)": -17.6, "r²SCAN-D4": -17.4, "ωB97M(2)": -18.8, "CCSD(T)": -18.5}, "in_ωB97M-V": {"at_high_pressure": {"log10_per_s": -17.5, "Arrhenius_energy_kJ_per_mol": 377, "log10_of_the_prefactor_per_s": 16.9}, "log10_of_the_share_of_10_Pa_of_this_reactant_that_this_step_alone_would_split_at_equilibrium": -11.6}}}, {"reaction": "SiBrCl3 → SiBrCl2 + Cl", "how": "a covalent bond breaks", "products_less_the_molecule": {"enthalpy_at_298_K_kJ_per_mol": {"ωB97M-V": 456.1, "PBE0-D3(BJ)": 437.6, "r²SCAN-D4": 435.5, "ωB97M(2)": 452.5, "CCSD(T)": 446.6}, "agreement": "They agree on its sign, and span 21 kJ/mol, or 5% of ωB97M-V's.", "the_same_in_plane_waves": {"rev-vdW-DF2": 428.4, "r²SCAN+rVV10": 437.8, "optB88-vdW": 423.4, "RPBE": 399.6}, "spin–orbit_shift_within_those_kJ_per_mol (only degenerate radicals' and atoms' first-order lowering)": -3.7, "PBE0-D3(BJ)_entropy_at_298_K_and_1_bar_J_per_mol_K": 151}, "ceiling_on_the_forward_rate_at_300_°C": {"log10_per_s_in_100_Pa_of_N2": {"ωB97M-V": -24.6, "PBE0-D3(BJ)": -23.1, "r²SCAN-D4": -22.9, "ωB97M(2)": -24.3, "CCSD(T)": -23.8}, "in_ωB97M-V": {"at_high_pressure": {"log10_per_s": -23.8, "Arrhenius_energy_kJ_per_mol": 455, "log10_of_the_prefactor_per_s": 17.6}, "log10_of_the_share_of_10_Pa_of_this_reactant_that_this_step_alone_would_split_at_equilibrium": -14.8}}}], "these_channels_together": {"conditions": "10 Pa of the vapour in 100 Pa of N2. In ωB97M-V at 300 °C the fastest is SiBrCl3 → SiCl3 + Br, which has only a ceiling. It's for single molecules, with no oligomer counted.", "fastest_of_them_at_300_°C": "the same in every method", "log10_of_the_ceiling_on_the_forward_rate_per_s": {"100 °C": {"ωB97M-V": -36.1, "PBE0-D3(BJ)": -35.1, "r²SCAN-D4": -34.7, "ωB97M(2)": -37.1, "CCSD(T)": -36.5}, "200 °C": {"ωB97M-V": -25.2, "PBE0-D3(BJ)": -24.4, "r²SCAN-D4": -24.1, "ωB97M(2)": -25.9, "CCSD(T)": -25.5}, "300 °C": {"ωB97M-V": -18.3, "PBE0-D3(BJ)": -17.6, "r²SCAN-D4": -17.4, "ωB97M(2)": -18.8, "CCSD(T)": -18.5}, "400 °C": {"ωB97M-V": -13.5, "PBE0-D3(BJ)": -13.0, "r²SCAN-D4": -12.8, "ωB97M(2)": -14.0, "CCSD(T)": -13.7}}, "spread_across_methods_in_powers_of_ten": {"100 °C": 2.3, "200 °C": 1.8, "300 °C": 1.4, "400 °C": 1.2}, "°C_at_which_the_ceiling_on_the_forward_rate_reaches_0.01_per_s": {"ωB97M-V": "over 800", "PBE0-D3(BJ)": "over 800", "r²SCAN-D4": "over 800", "ωB97M(2)": "over 800", "CCSD(T)": "over 800"}, "°C_at_which_SiBrCl3 → SiCl3 + Br_alone_would_split_1%_of_10_Pa_of_its_reactant_at_equilibrium": {"ωB97M-V": "over 800", "PBE0-D3(BJ)": "over 800", "r²SCAN-D4": "over 800", "ωB97M(2)": "over 800", "CCSD(T)": "over 800"}}, "species": [{"species": "SiBrCl3", "spin_in_ωB97M-V": "singlet", "in_PBE0-D3(BJ)": {"bond_lengths_Å": {"Si–Cl": [2.02], "Si–Br": [2.18]}, "dipole_moment_D": 0.18, "highest_filled_level_eV": -9.05, "orbital_gap_eV": 7.91, "zero_point_energy_kJ_per_mol": 17.9, "entropy_at_298_K_J_per_mol_K": 355, "atoms_Å": "Cl 0.000 0.000 0.000; Si -1.298 -1.458 0.535; Cl -3.160 -0.947 -0.072; Cl -0.758 -3.193 -0.357; Br -1.275 -1.706 2.705"}}, {"species": "Br", "spin_in_ωB97M-V": "doublet"}, {"species": "SiCl3", "spin_in_ωB97M-V": "doublet", "in_PBE0-D3(BJ)": {"bond_lengths_Å": {"Si–Cl": [2.04]}, "atoms_Å": "Cl 0.000 0.000 0.000; Si -0.946 -0.781 -1.634; Cl -1.088 -2.809 -1.432; Cl -2.818 0.021 -1.785"}}, {"species": "Cl", "spin_in_ωB97M-V": "doublet"}, {"species": "SiBrCl2", "spin_in_ωB97M-V": "doublet", "in_PBE0-D3(BJ)": {"bond_lengths_Å": {"Si–Cl": [2.04], "Si–Br": [2.21]}, "atoms_Å": "Cl 0.000 0.000 0.000; Si 0.642 -1.461 1.279; Cl 1.869 -0.625 2.684; Br -1.091 -2.413 2.264"}}], "relaxed_again_in_plane_waves": {"method": "From the same search, relaxed in rev-vdW-DF2 with the spin held, and with vibrations by finite differences. Its entropy is harmonic, at 1 bar, with softer modes raised to 50 cm⁻¹.", "species": [{"species": "SiBrCl3", "in_rev-vdW-DF2": {"spin": "singlet", "entropy_at_298_K_J_per_mol_K": 358, "wavenumbers_cm⁻¹_(imaginary_as_negative)": "121 121 177 192 192 346 525 584 584"}}]}, "run_times": ["search over shapes, conformers and spins, with the learned potential OrbMol-v2, 3 runs (4 to 5 atoms): 12 to 22 s each on 4 vCPUs (Intel Xeon).", "rev-vdW-DF2 relaxations and vibrations in plane waves, in the DFT code (5 atoms): 336 s on 8 vCPUs (AMD EPYC).", "single points in four functionals in plane waves, in the DFT code, 6 runs (1 to 5 atoms): 55 to 276 s each on 8 vCPUs (AMD EPYC).", "PBE0-D3(BJ) relaxations and vibrations, in the DFT code, 5 runs (1 to 5 atoms): 5 to 169 s each on 4 vCPUs (AMD EPYC).", "single points in four functionals, with PBE0's charges and bond orders, in the DFT code, 5 runs (1 to 5 atoms): 4 to 47 s each on 4 vCPUs (AMD EPYC).", "survey of the ways to fall apart, with the learned potential OrbMol-v2 (5 atoms): 20 s on 4 vCPUs (AMD EPYC).", "CCSD(T) in a triple-zeta basis, and MP2 in a quadruple-zeta one, in the DFT code, 3 runs (4 to 5 atoms): 21 to 46 s each on 8 vCPUs (AMD EPYC).", "CCSD(T) in a triple-zeta basis, and MP2 in a quadruple-zeta one, in the DFT code, 2 runs (1 atoms): 3 to 4 s each on 4 vCPUs (AMD EPYC)."]}